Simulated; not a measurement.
{"formula": "Sr2HoNbO6", "space_group": "P2_1/c", "property": "infrared spectrum", "method": {"name": "r²SCAN, from the harmonic vibrations at Γ and the Born charges", "program": "our DFT code", "known_error": "In our tests of r²SCAN on 200 measured infrared and Raman lines of 41 crystals, half of the frequencies were within 1.6% and nine in ten within 7%, soft ones worst, but no intensity was compared with a measurement; none of those tests used our PAW files with 4f in the core."}, "notes": ["By symmetry, the optical modes are 12Ag + 12Bg, seen in Raman spectra alone; and 17Au + 16Bu, seen in infrared spectra alone.", "Only a few kinds of bond are examined in naming a mode's motion, so it may also stretch others.", "The lines are at their harmonic, transverse frequencies. Stability away from Γ wasn't calculated. Intensities are areas, averaged over directions and for a mole of the formula as it's written. A relative one has the largest as 100, and is null where symmetry forbids the line. Brackets give the direction of the field that is absorbed. Only the main shares of the kinetic energy are given.", "The remaining notes are on the crystal's structure and ground state.", "Ho is calculated as trivalent, with its 4f electrons held in the core, so their moment and levels are left out. Its PAW file is pslibrary's, regenerated with an added f projector that was set by agreement with VASP.", "The gap in r²SCAN is usually too narrow, but the 4f levels that are left out, above all Pr's and Tb's, can really lie inside a wide gap, and make the real one narrower still."], "caution": "Some of these results are doubtful; see the notes after them.", "structure": {"cell": {"a": 5.797, "b": 5.87, "c": 10.049, "beta": 125.04}, "sites": [["Sr", "4e", 0.2579, 0.0362, 0.7497], ["Ho", "2a", 0, 0, 0], ["Nb", "2d", 0.5, 0, 0.5], ["O", "4e", 0.1848, 0.0229, 0.2646], ["O", "4e", 0.2668, 0.6984, 0.0406], ["O", "4e", 0.3479, 0.2253, 0.0439]], "relaxed_in": "r²SCAN", "starting_structure": "a calculated one from the Open Quantum Materials Database"}, "values": {"infrared_active_lines": 33, "strongest_line_cm-1": 504, "its_intensity_km_per_mol": 1330, "total_intensity_km_per_mol": 12184, "highest_polar_longitudinal_frequency_cm-1": 707, "lines": [{"frequency_cm-1": 86, "symmetry": "Au (∥ b)", "relative_intensity": 0, "raman_active": false, "kinetic_energy": "Ho 42%, Sr 38%"}, {"frequency_cm-1": 87, "symmetry": "Bu (⊥ b)", "relative_intensity": 4, "raman_active": false, "kinetic_energy": "Sr 52%, Ho 39%"}, {"frequency_cm-1": 99, "symmetry": "Au (∥ b)", "relative_intensity": 3, "raman_active": false, "kinetic_energy": "Sr 72%"}, {"frequency_cm-1": 104, "symmetry": "Ag", "relative_intensity": null, "raman_active": true, "kinetic_energy": "Sr 65%, O 35%"}, {"frequency_cm-1": 105, "symmetry": "Bu (⊥ b)", "relative_intensity": 6, "raman_active": false, "kinetic_energy": "Nb 33%, Sr 29%, Ho 20%"}, {"frequency_cm-1": 111, "symmetry": "Ag", "relative_intensity": null, "raman_active": true, "kinetic_energy": "Sr 75%, O 25%"}, {"frequency_cm-1": 114, "symmetry": "Au (∥ b)", "relative_intensity": 0, "raman_active": false, "kinetic_energy": "Ho 72%, Nb 18%"}, {"frequency_cm-1": 116, "symmetry": "Au (∥ b)", "relative_intensity": 0, "raman_active": false, "kinetic_energy": "Sr 49%, Ho 30%, Nb 16%"}, {"frequency_cm-1": 118, "symmetry": "Bg", "relative_intensity": null, "raman_active": true, "kinetic_energy": "Sr 94%"}, {"frequency_cm-1": 122, "symmetry": "Bu (⊥ b)", "relative_intensity": 24, "raman_active": false, "kinetic_energy": "Sr 51%, O 23%, Ho 20%"}, {"frequency_cm-1": 127, "symmetry": "Ag", "relative_intensity": null, "raman_active": true, "kinetic_energy": "Sr 94%"}, {"frequency_cm-1": 141, "symmetry": "Bg", "relative_intensity": null, "raman_active": true, "kinetic_energy": "Sr 94%"}, {"frequency_cm-1": 142, "symmetry": "Au (∥ b)", "relative_intensity": 13, "raman_active": false, "kinetic_energy": "Sr 64%, Ho 20%"}, {"frequency_cm-1": 143, "symmetry": "Bu (⊥ b)", "relative_intensity": 9, "raman_active": false, "kinetic_energy": "Sr 56%, Ho 24%"}, {"frequency_cm-1": 152, "symmetry": "Bg", "relative_intensity": null, "raman_active": true, "kinetic_energy": "O 90%"}, {"frequency_cm-1": 154, "symmetry": "Bg", "relative_intensity": null, "raman_active": true, "kinetic_energy": "Sr 82%, O 18%"}, {"frequency_cm-1": 160, "symmetry": "Bg", "relative_intensity": null, "raman_active": true, "kinetic_energy": "O 91%"}, {"frequency_cm-1": 167, "symmetry": "Au (∥ b)", "relative_intensity": 60, "raman_active": false, "kinetic_energy": "O 51%, Ho 28%"}, {"frequency_cm-1": 170, "symmetry": "Bu (⊥ b)", "relative_intensity": 55, "raman_active": false, "kinetic_energy": "Ho 54%, O 36%"}, {"frequency_cm-1": 175, "symmetry": "Bu (⊥ b)", "relative_intensity": 89, "raman_active": false, "kinetic_energy": "O 55%, Ho 35%"}, {"frequency_cm-1": 178, "symmetry": "Ag", "relative_intensity": null, "raman_active": true, "kinetic_energy": "Sr 58%, O 42%"}, {"frequency_cm-1": 185, "symmetry": "Au (∥ b)", "relative_intensity": 4, "raman_active": false, "kinetic_energy": "O 71%, Ho 20%"}, {"frequency_cm-1": 194, "symmetry": "Au (∥ b)", "relative_intensity": 20, "raman_active": false, "kinetic_energy": "O 58%, Nb 23%, Ho 18%"}, {"frequency_cm-1": 199, "symmetry": "Bu (⊥ b)", "relative_intensity": 15, "raman_active": false, "kinetic_energy": "O 48%, Nb 23%, Ho 16%"}, {"frequency_cm-1": 230, "symmetry": "Ag", "relative_intensity": null, "raman_active": true, "kinetic_energy": "O 95%"}, {"frequency_cm-1": 231, "symmetry": "Au (∥ b)", "relative_intensity": 0, "raman_active": false, "kinetic_energy": "O 74%, Nb 20%"}, {"frequency_cm-1": 241, "symmetry": "Bu (⊥ b)", "relative_intensity": 8, "raman_active": false, "kinetic_energy": "O 77%"}, {"frequency_cm-1": 243, "symmetry": "Au (∥ b)", "relative_intensity": 10, "raman_active": false, "kinetic_energy": "O 61%, Nb 20%"}, {"frequency_cm-1": 258, "symmetry": "Bu (⊥ b)", "relative_intensity": 8, "raman_active": false, "kinetic_energy": "O 71%, Nb 21%"}, {"frequency_cm-1": 269, "symmetry": "Ag", "relative_intensity": null, "raman_active": true, "kinetic_energy": "O 97%"}, {"frequency_cm-1": 275, "symmetry": "Au (∥ b)", "relative_intensity": 40, "raman_active": false, "kinetic_energy": "O 70%, Nb 23%"}, {"frequency_cm-1": 282, "symmetry": "Bg", "relative_intensity": null, "raman_active": true, "kinetic_energy": "O 93%"}, {"frequency_cm-1": 304, "symmetry": "Au (∥ b)", "relative_intensity": 44, "raman_active": false, "kinetic_energy": "Nb 56%, O 34%"}, {"frequency_cm-1": 312, "symmetry": "Bu (⊥ b)", "relative_intensity": 62, "raman_active": false, "kinetic_energy": "Nb 52%, O 38%"}, {"frequency_cm-1": 313, "symmetry": "Bu (⊥ b)", "relative_intensity": 53, "raman_active": false, "kinetic_energy": "O 60%, Nb 33%"}, {"frequency_cm-1": 321, "symmetry": "Bu (⊥ b)", "relative_intensity": 80, "raman_active": false, "kinetic_energy": "O 66%, Nb 29%"}, {"frequency_cm-1": 341, "symmetry": "Ag", "relative_intensity": null, "raman_active": true, "kinetic_energy": "O 99%"}, {"frequency_cm-1": 361, "symmetry": "Bu (⊥ b)", "relative_intensity": 3, "raman_active": false, "kinetic_energy": "O 58%, Nb 31%"}, {"frequency_cm-1": 370, "symmetry": "Bg", "relative_intensity": null, "raman_active": true, "kinetic_energy": "O 99%"}, {"frequency_cm-1": 375, "symmetry": "Au (∥ b)", "relative_intensity": 1, "raman_active": false, "kinetic_energy": "O 61%, Nb 29%"}, {"frequency_cm-1": 402, "symmetry": "Bg", "relative_intensity": null, "raman_active": true, "kinetic_energy": "O 99%"}, {"frequency_cm-1": 414, "symmetry": "Ag", "relative_intensity": null, "raman_active": true, "kinetic_energy": "O 100%"}, {"frequency_cm-1": 420, "symmetry": "Ag", "relative_intensity": null, "raman_active": true, "kinetic_energy": "O 100%"}, {"frequency_cm-1": 435, "symmetry": "Au (∥ b)", "relative_intensity": 1, "raman_active": false, "kinetic_energy": "O 85%"}, {"frequency_cm-1": 447, "symmetry": "Bg", "relative_intensity": null, "raman_active": true, "kinetic_energy": "O 100%"}, {"frequency_cm-1": 484, "symmetry": "Bu (⊥ b)", "relative_intensity": 6, "raman_active": false, "kinetic_energy": "O 97%", "motion": "stretches Nb–O"}, {"frequency_cm-1": 494, "symmetry": "Au (∥ b)", "relative_intensity": 81, "raman_active": false, "kinetic_energy": "O 97%", "motion": "stretches Nb–O"}, {"frequency_cm-1": 499, "symmetry": "Au (∥ b)", "relative_intensity": 27, "raman_active": false, "kinetic_energy": "O 94%", "motion": "stretches Nb–O"}, {"frequency_cm-1": 504, "symmetry": "Bu (⊥ b)", "relative_intensity": 100, "raman_active": false, "kinetic_energy": "O 98%", "motion": "stretches Nb–O"}, {"frequency_cm-1": 514, "symmetry": "Bu (⊥ b)", "relative_intensity": 89, "raman_active": false, "kinetic_energy": "O 98%", "motion": "stretches Nb–O"}, {"frequency_cm-1": 515, "symmetry": "Au (∥ b)", "relative_intensity": 1, "raman_active": false, "kinetic_energy": "O 88%", "motion": "stretches Nb–O"}, {"frequency_cm-1": 547, "symmetry": "Ag", "relative_intensity": null, "raman_active": true, "kinetic_energy": "O 100%", "motion": "stretches Nb–O"}, {"frequency_cm-1": 550, "symmetry": "Bg", "relative_intensity": null, "raman_active": true, "kinetic_energy": "O 100%", "motion": "stretches Nb–O"}, {"frequency_cm-1": 556, "symmetry": "Ag", "relative_intensity": null, "raman_active": true, "kinetic_energy": "O 100%", "motion": "stretches Nb–O"}, {"frequency_cm-1": 699, "symmetry": "Bg", "relative_intensity": null, "raman_active": true, "kinetic_energy": "O 99%", "motion": "stretches Nb–O"}, {"frequency_cm-1": 773, "symmetry": "Bg", "relative_intensity": null, "raman_active": true, "kinetic_energy": "O 100%", "motion": "stretches Nb–O"}, {"frequency_cm-1": 788, "symmetry": "Ag", "relative_intensity": null, "raman_active": true, "kinetic_energy": "O 100%", "motion": "stretches Nb–O"}]}, "ground_state": {"method": "r²SCAN", "program": "our DFT code", "energy_above_hull_meV_per_atom": 0, "magnetic_order_without_4f_moments": "none"}, "notes_on_the_results": {"notes": ["The second strongest line, at 514 cm⁻¹, is 89% as strong as the strongest, so a small error could make them change places.", "The Born charges, as means over directions and each element's atoms, are 2.47 for Sr, 4.64 for Ho, 6.78 for Nb and −2.73 for O. A line's dipole needn't follow from the mean Born charges, since their principal values run from −4.55 to −1.73 for O."]}, "run_times": {"this_property": ["Our DFT code, r²SCAN DFPT Γ-point phonons, permittivity and Born charges with their ground state (20 atoms, 36 k-points, 144-point k-mesh for the field's response in a reduced basis): 9.0 min on 16 vCPUs (AMD EPYC)."]}}